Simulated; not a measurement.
{"step": "Al(CH3CH(CH2)CH3)2(CH3)* → Al(CH3CH(CH2)CH3)(CH3)* + CH3CH(CH2)CH3*", "abbreviations": {"CH3CH(CH2)CH3": "isobutyl, C4H9"}, "face": "Al₃Ti(110)", "about": "Part of a network of reactions for the thermal atomic layer deposition of Al3Ti on itself. The slab was cut from the crystal at rev-vdW-DF2's lattice (a = 3.833, c = 8.610 Å), and is 8.1 Å thick, with its lowest 57% of atoms held and Al outermost. In rev-vdW-DF2 it had the lowest surface energy of 23 endings of 9 low-index faces that aren't polar, each in its smallest cell, at chemical potentials midway between those of the film's equilibria with its two neighbouring solids. In rev-vdW-DF2's tests of this slab with Cl, CO and an adatom, a finer k-mesh than the energies' moved an energy of adsorption by up to 0.03 eV (1.9%), a wider cell (where the site was the same) by 0.007 eV (0.5%), and more held layers by 0.07 eV (4.5%), where the percentages are of those energies' mean size.", "method": "Plane-wave PAW DFT in our DFT code. rev-vdW-DF2 made the structures and vibrations, from starts that learned potentials proposed, and r²SCAN+rVV10, optB88-vdW and RPBE are single points on those structures. optB88-vdW is close kin to rev-vdW-DF2, so their agreement shows little, and RPBE has no dispersion, so it binds large fragments too weakly. A star marks what is adsorbed. Each fragment is alone in its cell on a clean face, where a film that grows is crowded and rough. Energies are electronic, with no zero-point energy unless they say so. The slab is Al88Ti24, with its lowest 64 atoms held, in a cell of 1.87 nm² by 27.5 Å, with a dipole correction. Its k-mesh is 2×2 shifted for structures and 2×2 shifted for energies, which are extrapolated from a Gaussian smearing of 0.2 eV. Each energy had a search for lower electronic states. rev-vdW-DF2's also tested for a magnet, and the other methods have spin only where it found one. Wavenumbers are with the slab held still, so by the reduced mass the stretch of a bond to one of its atoms is too low, by up to about half where that atom is much the lighter. Reactants and products are each at their lowest found, and apart, from runs that aren't among those timed here. Free molecules and solids were relaxed in rev-vdW-DF2 too, in cells and meshes of their own, and each method has one cutoff for them and the slab. Atoms count as bonded within 1.22 times the sum of their covalent radii plus 0.1 Å, and hollows of different stacking aren't told apart.", "search": "The learned potential PET-MAD began 18 scans and 40 guesses with the bonds half made, and refined the lowest, which it also tried at 24 other places. Another learned potential climbed from 32 copies of the lowest tops. DFT tried 4 of the lowest paths, and a lower one may exist. Moves between sites and conformers are taken to be faster than the step. One calculator jumped between all these structures, which is the likely cause of any warning on its trajectory's energy.", "known_errors": ["Against 15 barriers of small molecules on Ru, Rh, Ir and NiAl, derived from measurements (three are those of functionals that match molecular beams, one of them RPBE), the mean absolute error was 0.41 eV (46% of the mean size) in rev-vdW-DF2, 0.50 (55%) in r²SCAN+rVV10, 0.35 (39%) in optB88-vdW and 0.16 (18%) in RPBE. On average rev-vdW-DF2 put the 7 from the gas 0.56 eV (77%) too low, the 5 splittings on the surface 0.29 eV (31%) too low and the 3 recombinations 0.28 eV (22%) too high. In rev-vdW-DF2, 29 differences between them of over 0.2 eV (0.87 on average) were 58% off, and 86% had the right sign. So rev-vdW-DF2 missed our pass mark (0.2 eV and 25%, with differences under 50% off and 85% right in sign). RPBE met it. Trends between faces are barely tested. No measured case had a halogen, a precursor or a large ligand, or was on Mo or a silicide.", "In all 26 whole reactions that were checked against tabulated enthalpies (of metal halides, carbonyls and RuO₄), all four methods put the way from the gaseous precursor to the film too far uphill, by a mean 1.6 to 1.9 eV a molecule (47% to 57% of the mean size). Their spread doesn't show this error, and how it's shared among the steps is unknown.", "A random 162 steps were searched again on PET-MAD alone, about three times as hard and from another seed. In rev-vdW-DF2 its top was over 0.1 eV lower (about 14% of a typical barrier) in 24, and that much higher in 11. Only 10 of the lower ones were converged saddles that lead to the products, and those were at most 0.5 eV lower.", "As a test of the program alone, VASP made r²SCAN+rVV10 single points on the same structures for 1099 steps of smaller fragments without spin. Its barriers differed from our DFT code's by a mean 0.004 eV (0.6% of their mean size), and by at most 0.03."], "outcome": "The top is a saddle that was converged on DFT's forces, with a negative curvature along its mode. DFT relaxations from its two sides gave the structures before and after it. Those could stop at 0.05 eV/Å, so either may be a shelf and no true minimum.", "top_above_the_reactants_eV": {"r²SCAN+rVV10": 0.29, "optB88-vdW": 0.29, "RPBE": 0.35}, "top_above_the_free_molecule_eV": {"r²SCAN+rVV10": -0.82, "optB88-vdW": -0.81, "RPBE": 0.71, "signs": "differ, but only by RPBE's"}, "reaction_energy_eV": {"rev-vdW-DF2": -0.3, "optB88-vdW": -0.29, "RPBE": -0.57, "signs": "agree"}, "rates": {"about": "By transition-state theory, at kT/h over the highest in free energy of the top and the two sides, with no tunnelling, diffusion or count of equivalent paths. Where two fragments meet, a constant is per site, and is to be multiplied by both coverages. The adsorbate's atoms vibrate harmonically on a rigid slab, with imaginary modes and those under 50 cm⁻¹ raised to that, which understates the entropy of what is loosely bound.", "°C": [200, 300, 400], "forward": {"rev-vdW-DF2_zero_point_change_to_the_top_eV": -0.02, "rev-vdW-DF2_prefactor_over_the_top_at_300_°C_per_s": "1.8e+12", "log10_rate_constant_per_s": {"rev-vdW-DF2": [9.5, 10.0, 10.4], "r²SCAN+rVV10": [9.5, 10.0, 10.3], "optB88-vdW": [9.5, 10.0, 10.3], "RPBE": [8.8, 9.4, 9.9], "range": [0.7, 0.6, 0.5], "range_without_RPBE": [0.0, 0.0, 0.1]}}, "backward": {"rev-vdW-DF2_zero_point_change_to_the_top_eV": 0.01, "rev-vdW-DF2_prefactor_over_the_top_at_300_°C_per_s": "3.1e+11", "log10_rate_constant_per_s": {"rev-vdW-DF2": [5.3, 6.4, 7.1], "r²SCAN+rVV10": [5.4, 6.4, 7.2], "optB88-vdW": [5.3, 6.4, 7.1], "RPBE": [1.7, 3.4, 4.6], "range": [3.7, 3.0, 2.6], "range_without_RPBE": [0.1, 0.0, 0.1]}}, "from_the_gas": {"about": "Of an ideal gas that is trapped at every collision, and then either leaves or takes this step, on 15 sites a nm².", "collisions_per_site_and_s_at_10_Pa": [6500.0, 5900.0, 5400.0], "log10_chance_per_collision": {"rev-vdW-DF2": [-0.1, -0.7, -1.5], "r²SCAN+rVV10": [0.0, -0.4, -1.1], "optB88-vdW": [0.0, -0.4, -1.2], "RPBE": [-15.1, -13.6, -12.6], "range": [15.1, 13.2, 11.5], "range_without_RPBE": [0.1, 0.3, 0.4]}}}, "in_rev-vdW-DF2": {"apart": {"Al(CH3CH(CH2)CH3)2(CH3)*": "Al to 2 Al and 1 Ti; C to 1 Al", "Al(CH3CH(CH2)CH3)(CH3)*": "Al to 4 Al and 1 Ti", "CH3CH(CH2)CH3*": "C to 1 Al"}, "along_the_path": {"before": {"eV_against_the_top_on_the_structures_mesh": -0.05, "parting_Al1–C2_Å": 2.14, "bonded": "Al to 1 Al; C to 1 Al"}, "top": {"eV_against_the_top_on_the_structures_mesh": 0.0, "parting_Al1–C2_Å": 2.26, "bonded": "Al to 2 Al and 1 Ti; C to 1 Al"}, "after": {"eV_against_the_top_on_the_structures_mesh": -0.54, "parting_Al1–C2_Å": 3.0, "bonded": "Al to 4 Al and 1 Ti; C to 1 Al"}}, "at_the_top": {"bonds_to_the_slab_Å": {"Al1–Al(s)": [2.7, 3.15], "Al1–Ti(s)": [3.21], "C2–Al(s)": [2.27]}, "own_bonds_Å": {"Al1–C2": 2.26, "C2–C5": 1.56, "C5–C7": 1.53, "C5–C11": 1.53, "Al1–C15": 2.02, "C15–C18": 1.54, "C18–C20": 1.53, "C18–C24": 1.53, "Al1–C28": 2.02}, "bader_charge_e": -0.57, "bader_charges_e": {"Al1": 1.85, "C2": -0.85, "C5": 0.09, "C7": 0.03, "C11": 0.01, "C15": -0.64, "C18": 0.07, "C20": 0.01, "C24": 0.02, "C28": -0.71}, "work_function_eV": {"clean": 4.31, "with_it": 4.14}, "d_band_centre_of_the_bonded_atoms_when_clean_eV": 1.23, "largest_move_of_a_slab_atom_Å": 0.19, "wavenumbers_cm-1": "90i 26 42 48 59 78 86 95 98 136 156 161 179 208 216 223 224 240 257 285 299 305 339 375 380 422 483 489 534 574 617 639 666 779 807 887 891 923 933 939 940 990 1031 1045 1066 1126 1135 1154 1162 1171 1185 1200 1260 1277 1301 1312 1340 1341 1360 1363 1371 1381 1391 1404 1429 1429 1432 1439 1446 1449 1451 1454 2643 2817 2881 2881 2885 2908 2921 2928 2933 2935 2941 2948 2969 2970 2980 2982 2992 2999 3002 3008 3036", "structure_Å": "Al1 0.00 0.00 1.91; C2 1.99 0.93 2.45; H3 2.98 0.92 1.94; H4 2.08 -0.01 3.02; C5 2.04 2.14 3.43; H6 3.09 2.48 3.45; C7 1.70 1.70 4.86; H8 0.67 1.32 4.93; H9 2.38 0.90 5.20; H10 1.79 2.55 5.56; C11 1.21 3.36 3.01; H12 1.36 4.19 3.72; H13 1.51 3.72 2.01; H14 0.13 3.14 2.99; C15 -1.46 1.01 2.86; H16 -1.73 1.91 2.27; H17 -1.06 1.40 3.82; C18 -2.75 0.24 3.18; H19 -3.02 -0.40 2.30; C20 -3.93 1.18 3.41; H21 -3.74 1.82 4.29; H22 -4.08 1.85 2.55; H23 -4.87 0.63 3.59; C24 -2.59 -0.71 4.37; H25 -1.78 -1.43 4.22; H26 -3.52 -1.27 4.56; H27 -2.36 -0.13 5.28; C28 0.37 -1.80 2.73; H29 0.53 -1.59 3.80; H30 1.30 -2.26 2.35; H31 -0.41 -2.58 2.69; Ti(s) -0.59 0.16 -1.25; Al(s) 1.81 1.03 0.19; Al(s) -0.85 -2.34 -0.01"}}, "notes": ["Whatever has over nine atoms other than H is in a wider cell than the rest. Each energy is taken against its own cell's clean slab.", "In RPBE the reactant lies above the free molecule at this structure, so that method's rates here mean little.", "No barrier was sought between the gas and its adsorbed state."], "run_times": ["a search for a fragment's poses with the learned potential PET-MAD (143 atoms): 1,626 s on 16 vCPUs (AMD EPYC).", "a search for a step's saddles with the learned potential PET-MAD (143 atoms): 1,528 s on 16 vCPUs (AMD EPYC).", "rev-vdW-DF2 search for a saddle and its ends in our DFT code, with the learned potential PET-MAD choosing the steps, 2 runs (143 atoms): 1,538 to 1,630 s each on 16 vCPUs (AMD EPYC, Intel Xeon).", "rev-vdW-DF2 relaxation of a slab in our DFT code (112 atoms): 39 s on 16 vCPUs (AMD EPYC).", "rev-vdW-DF2 single point on a slab in our DFT code, with a search for lower electronic states, 3 runs (112 to 143 atoms): 21 to 619 s each on 16 vCPUs (AMD EPYC, Intel Xeon).", "r²SCAN+rVV10 single point on a slab in our DFT code, with a search for lower electronic states, 2 runs (112 to 143 atoms): 116 to 121 s each on 16 vCPUs (AMD EPYC).", "optB88-vdW single point on a slab in our DFT code, with a search for lower electronic states, 2 runs (112 to 143 atoms): 41 to 97 s each on 16 vCPUs (AMD EPYC, Intel Xeon).", "RPBE single point on a slab in our DFT code, with a search for lower electronic states, 2 runs (112 to 143 atoms): 27 to 33 s each on 16 vCPUs (AMD EPYC).", "searches for saddles and their ends with a learned potential, and not DFT (143 atoms): 48 s on one shared H100.", "rev-vdW-DF2 force constants of an adsorbate by finite differences in our DFT code, 6 runs (143 atoms): 581 to 1,520 s each on 16 vCPUs (AMD EPYC, Intel Xeon)."]}